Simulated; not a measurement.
{"material": "amorphous Ta₉₅Si₅ oxide", "nominal_atomic_percent": {"O": 71.22, "Si": 1.44, "Ta": 27.34}, "how_its_cells_were_made": "The learned potential PET-MAD-S 1.6 cooled 6 melts of about 100 atoms (starting temperature 4300 to 4500 K) at 94 to 99 K/ps, with its pressure corrected to DFT's, to 45% of their starting temperature, and then to 300 K in a few ps. VASP, in r²SCAN+rVV10 without spin, then relaxed each glass's atoms and volume at 0 K. Springs kept the hot anions from pairing. So fast a quench leaves more disorder than a real glass has, and the composition may really crystallise or unmix.", "cell": "Number 6 of 6. One cell's values scatter about the glass's.", "atoms_in_the_cell": {"O": 72, "Si": 1, "Ta": 28}, "structure": {"method": "A learned potential's quench, last relaxed in r²SCAN+rVV10 by our DFT code.", "cubic_cell_side_angstrom": 11.304, "positions_angstrom": {"O": [[0.78, 0.08, 9.06], [5.95, 8.59, 0.54], [8.68, 2.8, 7.68], [10.5, 1.37, 3.69], [3.5, 5.57, 3.83], [9.5, 3.38, 5.13], [1.76, 3.09, 7.88], [7.87, 7.16, 1.85], [4.55, 9.42, 9.9], [5.75, 3.06, 10.91], [3.21, 8.56, 1.56], [7.27, 10.14, 10.12], [8.05, 6.29, 7.15], [8.74, 1.15, 1.07], [3.47, 2.94, 4.28], [1.1, 5.98, 8.67], [10.32, 7.82, 2.76], [5.64, 10.92, 6.01], [10.63, 1.07, 6.8], [9.03, 10.2, 7.8], [3.12, 11.02, 4.48], [0.87, 3.82, 10.71], [5.9, 4.21, 3.45], [4.5, 1.11, 9.33], [0.8, 9.55, 6.88], [7.0, 4.16, 5.99], [3.23, 4.83, 6.47], [10.79, 5.25, 3.46], [9.14, 4.97, 9.19], [6.31, 4.4, 8.77], [6.5, 7.76, 3.88], [9.99, 5.88, 0.72], [1.55, 1.41, 5.85], [3.61, 4.66, 9.74], [4.67, 5.17, 1.0], [7.24, 5.27, 11.22], [8.3, 7.66, 9.73], [1.76, 1.72, 2.58], [5.35, 6.55, 6.04], [10.16, 10.0, 10.56], [5.37, 1.08, 3.79], [2.67, 10.54, 10.99], [3.04, 11.08, 7.44], [0.46, 0.76, 0.36], [8.22, 9.83, 1.29], [1.32, 9.15, 3.43], [1.53, 6.47, 5.07], [2.17, 4.19, 2.14], [8.19, 8.41, 5.84], [5.5, 6.75, 9.9], [10.4, 7.66, 7.76], [6.66, 8.59, 7.96], [8.21, 5.79, 4.24], [3.36, 11.07, 1.99], [1.3, 6.81, 2.26], [5.4, 0.13, 0.49], [1.16, 8.73, 9.55], [3.76, 8.2, 4.61], [6.71, 0.77, 8.05], [0.57, 9.11, 0.95], [10.8, 3.08, 1.54], [8.15, 0.75, 5.85], [8.61, 4.09, 2.48], [8.95, 0.96, 9.66], [1.01, 3.69, 5.02], [2.76, 2.19, 11.13], [7.75, 2.0, 3.64], [2.73, 7.57, 7.19], [7.53, 10.16, 3.7], [5.18, 9.64, 2.61], [4.29, 2.13, 6.7], [4.32, 2.45, 1.84]], "Si": [[0.54, 8.26, 2.32]], "Ta": [[4.26, 9.8, 0.59], [8.54, 0.87, 7.81], [4.58, 1.67, 11.11], [9.37, 6.18, 2.51], [1.14, 0.01, 7.27], [7.81, 4.46, 7.76], [5.37, 4.98, 10.49], [8.67, 10.93, 11.05], [6.83, 0.24, 4.65], [6.17, 8.57, 9.78], [3.21, 9.45, 3.35], [2.7, 3.1, 6.06], [3.52, 1.17, 3.3], [4.79, 0.56, 7.51], [8.62, 8.41, 7.69], [9.35, 2.25, 2.37], [3.42, 6.65, 5.7], [7.08, 6.92, 5.4], [0.83, 10.35, 10.8], [6.93, 8.86, 2.28], [0.97, 7.86, 7.99], [1.19, 2.4, 0.93], [4.15, 4.26, 2.56], [8.74, 6.05, 10.61], [1.82, 4.37, 9.25], [7.56, 3.85, 4.21], [1.34, 5.4, 3.51], [10.94, 2.26, 5.28]]}}, "density": {"method": "The volume that VASP's r²SCAN+rVV10 gave after the learned potential's quench.", "known_error": "It was 4% from the measured density (root mean square) in 45 oxide glasses and dense films.", "g_per_cm3": 7.18}, "thermal_conductivity": {"method": "Calculated by the harmonic theory of Allen and Feldman, in r²SCAN+rVV10 without spin, by our plane-wave PAW DFT code. That relaxed the cell's atoms again at its volume, to 0.003 eV/Å, and found its force constants by perturbation theory, at 500 eV and Γ. They were interpolated to 4×4×4 wavevectors, with the long-ranged forces of the Born charges. A mode's diffusivity sums its couplings to the others by the heat flux, and we gave that sum's delta function a Gaussian's standard deviation of 1.1 meV, which is four spacings of the lower half of the modes. The modes have Bose–Einstein statistics, and the structure is frozen at every temperature. Anharmonicity, the long free paths of sound waves, any electrons' heat and a film's interfaces are left out.", "known_error": "It usually reads low, and it failed its check on films. For about 55 bulk oxide glasses at room temperature, it gave a median 0.8 of the measured value, and 0.65 to 1.1 for eight in ten. About a quarter of those were measured as diffusivities, which we multiplied by our own heat capacities. For 19 oxide and nitride films the median was 0.8 too, but that range was 0.5 to 1.6, and it predicted the changes between one laboratory's films no better than assuming none. In–Zn and In–Ga–Zn oxides read 0.45 to 0.75, and no oxide of Hf or Zr could be checked. Other temperatures are nearly unchecked, and the cold values can be much lower still, as Si₃N₄'s was at 100 K.", "at_300_k_w_per_m_k": 0.595, "along_x_y_and_z_at_300_k_w_per_m_k": [0.592, 0.593, 0.6], "by_temperature_w_per_m_k": {"100 K": 0.321, "150 K": 0.426, "200 K": 0.5, "250 K": 0.554, "300 K": 0.595, "400 K": 0.65, "500 K": 0.683, "600 K": 0.704}}, "dielectric_response": {"method": "Perturbation theory in r²SCAN+rVV10 by our DFT code, on a shifted 2×2×2 mesh, with the ions' part from the harmonic modes at Γ. One soft mode can dominate that part in a cell.", "known_error": "These weren't themselves checked against measurements. In 356 oxide cells both constants were a median 2% above those of a method in VASP, whose static constant erred by about 25% against measured oxides. That one was 1.6 to 1.8 times too high for five of nine films with much La or Zr, and only 0.4 to 0.6 of the four highest measured constants, those of Nb₂O₅, SrTa₂O₆, LaLuO₃ and a bismuth borate.", "electronic_dielectric_constant": 4.14, "static_dielectric_constant": 20.1, "mean_born_charges_e": {"O": -2.49, "Si": 4.17, "Ta": 6.25}}, "run_times": ["r²SCAN+rVV10 relaxation, perturbation theory with a field and Allen–Feldman sums in our DFT code (101 atoms): 656 s on 16 vCPUs (AMD EPYC)."]}